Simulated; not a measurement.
{"subject": "Diffusion of Mo in place of Ni, with one Ni vacancy, along the Σ3 (112)[1-10] symmetric tilt boundary of NiAl (CsCl type)", "series": ["Vacancies, alone or with a guest, diffusing along the Σ3 (112)[1-10] symmetric tilt boundary of NiAl (CsCl type), in which the moving element changes", "Diffusion of Mo in place of Ni, with one Ni vacancy, along grain boundaries of NiAl (CsCl type), in which the boundary changes"], "method": "Plane-wave PAW r²SCAN, at a cutoff of 480 eV, with no spin–orbit coupling, zero-point energy, tunnelling or entropy. The periodic cell has 176 sites and one defect, 9.5 Å from its images. Its size is fixed, as are the atoms at its second boundary, 13.0 Å away. The perfect crystal's cell has 128 sites, and meshes that are about as dense. The perfect crystal's lowest form was also relaxed in r²SCAN in a cell of 432 sites. That changes its lowest energy by -0.11 eV in r²SCAN, and the segregation energies count from there. PBEsol and RPBE take r²SCAN's change. The perfect crystal's barriers are still the smaller cell's. A learned potential proposed the defect's forms and the hops between them, some of several atoms at once, within about 4.5 Å of the boundary. An optimiser of ours then relaxed on r²SCAN's forces the forms that might be lowest, and the forms and saddles of the lowest routes, aiming at 0.03 eV/Å, on 5 k-points and with a Gaussian smearing of 0.25 eV. Those runs had no spin. It passed by those of the host's hops that the potential, corrected by the case's DFT results, put about 0.3 eV or more under their route's top. Hops in which atoms pass from site to site in a ring round the cell, or that take an antisite about half its width from the rest of the defect, were left out. Each relaxed hop was traced from end to end, in steps that move no atom by more than about 1 Å, so a short one may have no points but its ends and its top. No frequencies were calculated. Each energy is a single point on 29 k-points, with a search for lower electronic states, extrapolated from a smearing of 0.15 eV. There the program solves a few k-points and interpolates to the rest, and the search's trials take a coarser mesh. The other methods are such single points on r²SCAN's deciding structures, on 29 k-points, scaled to their own volume of NiAl: PBEsol (360 eV, lengths × 0.9993) and RPBE (360 eV, lengths × 1.0186). Lengths, charges and moments are r²SCAN's. A route is a chain of hops that carries Mo on without end, at least partly along the named direction, and its migration barrier is its highest point over that defect's lowest form. A guest and its vacancy or extra atom travel together, within about half the cell's width, so routes on which they part are left out. Of the host's atoms only Ni was sent from site to site, so forms and routes with antisites weren't sought, though any that turned up count. They could raise or lower the barrier. Each migration barrier counts from the lowest state in its own cell, so where the boundary binds the mover it can have a higher one than the crystal and still carry more.", "known_errors": "In random cases without a gap, a second search, twice as hard and on another potential, changed the easiest direction's value by 0.03 eV on average (2% of the mean value), and by over 0.1 eV in 4 of 32, and the other direction's by 0.02 eV on average (1% of the mean value), and by over 0.1 eV in 3 of 32. In tests, mostly of metals' grain boundaries, a new search in a cell of about twice the area changed the easiest direction's value by 0.15 eV on average (8% of the mean value), and by over 0.1 eV in 7 of 12, and the other direction's by 0.13 eV on average (6% of the mean value), and by over 0.1 eV in 3 of 11. One ordered boundary or interface at 0 K isn't a real one, which is more disordered and has many routes. ", "lab_check": "Too few measurements could be compared to pass or fail our migration barriers in conducting compounds. The mean error of r²SCAN was 1.56 eV for 3 loosely measured activation energies of guests in films of TiN (205% of their size, with all of ours too high). Such measurements disagree widely, and a film may have open gaps between its grains.", "clean_boundary": {"method": "r²SCAN", "crystal": "CsCl type", "sigma": 3, "disorientation_deg": 60.0, "energy_J_m2": 0.427, "excess_volume_A": 0.12, "roomiest_hole_radius_A": 1.81, "roomiest_hole_radius_in_the_bulk_A": 1.6, "repeat_in_coincidence_cells": 1, "found_by": "A search of 1,011 trials on interatomic potentials, ranked by the learned PET-MAD, varied the grains' slide, the boundary's number of atoms and its repeat, at the crystal's composition. r²SCAN relaxed the lowest candidates, and this is the lowest of those that ended soundly, or the simplest that ties with it."}, "doubts": ["Some of these results are doubtful; see the notes after them."], "in_the_perfect_crystal": [{"defect": "Mo in place of Ni, with one Ni vacancy", "searched": {"PET-MAD": {"starts": 20, "forms": 4, "paths": 10}, "r²SCAN": {"forms": 3, "paths": 2}}, "forms": [{"form": "A", "Mo": {"neighbours_A": {"Al": [2.55, 2.55, 2.55, 2.55, 2.55, 2.55, 2.56, 2.56], "Ni": [2.89, 2.89, 2.9, 2.9, 2.91, 2.92]}, "next_atom_beyond_those_A": 4.05, "Voronoi_volume_A3": 12.6, "from_the_nearest_Ni_site_A": 0.03, "Bader_charge_e": -2.72}, "emptiest_Ni_site_before_it_was_emptied": {"neighbours_A": {"Al": [2.48, 2.48, 2.48, 2.48, 2.48, 2.48, 2.48, 2.48], "Ni": [2.86, 2.86, 2.86, 2.86, 2.86, 2.86]}, "next_atom_beyond_those_A": 4.05, "Voronoi_volume_A3": 11.7}, "nearest_atom_to_that_site_now_A": 2.4, "Mo_to_that_A": 4.02, "over_the_lowest_form_eV": {"r²SCAN": 0.0}}, {"form": "B", "Mo": {"neighbours_A": {"Al": [2.54, 2.54, 2.54, 2.55, 2.55, 2.55, 2.56, 2.6], "Ni": [2.89, 2.89, 2.89, 2.91, 2.92, 2.92]}, "next_atom_beyond_those_A": 4.06, "Voronoi_volume_A3": 12.6, "from_the_nearest_Ni_site_A": 0.02, "Bader_charge_e": -2.72}, "emptiest_Ni_site_before_it_was_emptied": {"neighbours_A": {"Al": [2.48, 2.48, 2.48, 2.48, 2.48, 2.48, 2.48, 2.48], "Ni": [2.86, 2.86, 2.86, 2.86, 2.86, 2.86]}, "next_atom_beyond_those_A": 4.05, "Voronoi_volume_A3": 11.7}, "nearest_atom_to_that_site_now_A": 2.34, "Mo_to_that_A": 4.94, "over_the_lowest_form_eV": {"r²SCAN": 0.1}}, {"form": "C", "Mo": {"neighbours_A": {"Al": [2.53, 2.53, 2.54, 2.54, 2.54, 2.54, 2.54, 2.54], "Ni": [2.85, 2.89, 2.89, 2.89, 2.9]}, "next_atom_beyond_those_A": 4.05, "Voronoi_volume_A3": 12.7, "from_the_nearest_Ni_site_A": 0.05, "Bader_charge_e": -3.14}, "emptiest_Ni_site_before_it_was_emptied": {"neighbours_A": {"Al": [2.48, 2.48, 2.48, 2.48, 2.48, 2.48, 2.48, 2.48], "Ni": [2.86, 2.86, 2.86, 2.86, 2.86, 2.86]}, "next_atom_beyond_those_A": 4.05, "Voronoi_volume_A3": 11.7}, "nearest_atom_to_that_site_now_A": 2.43, "Mo_to_that_A": 2.91, "over_the_lowest_form_eV": {"r²SCAN": 0.38}}], "main_hops": [{"hop": 1, "between_forms": ["C", "C"], "atoms_that_move_A": [["Mo", 2.96]], "Mo_at_the_top": {"neighbours_A": {"Al": [2.42, 2.42, 2.42, 2.42]}, "next_atom_beyond_those_A": 3.17, "Voronoi_volume_A3": 16.4}, "top_over_its_two_ends_eV": {"r²SCAN": [2.08, 2.08]}, "top_over_the_lowest_form_eV": {"r²SCAN": 2.47}}, {"hop": 2, "between_forms": ["A", "C"], "atoms_that_move_A": [["Ni", 2.97]], "Ni_at_the_top": {"neighbours_A": {"Al": [2.21, 2.23, 2.29, 2.31]}, "next_atom_beyond_those_A": 2.99, "Voronoi_volume_A3": 15.4}, "top_over_its_two_ends_eV": {"r²SCAN": [2.76, 2.37]}, "top_over_the_lowest_form_eV": {"r²SCAN": 2.76}}], "lowest_route_in_any_direction": {"hops_in_a_repeat": 5, "repeat_A": 2.86, "highest_hop": 2, "migration_barrier_eV": {"r²SCAN": 2.76, "PBEsol": 2.61, "RPBE": 2.35}}}], "at_the_boundary": [{"defect": "Mo in place of Ni, with one Ni vacancy", "searched": {"PET-MAD": {"starts": 76, "forms": 62, "paths": 391}, "r²SCAN": {"forms": 20, "paths": 13, "further_tops_looked_at": 2}}, "forms": [{"form": "A", "Mo": {"height_A": 0.02, "neighbours_A": {"Al": [2.5, 2.58, 2.59, 2.6, 2.64, 2.64, 2.65, 2.65], "Ni": [2.8, 2.8, 2.83, 2.83, 2.97, 2.98]}, "next_atom_beyond_those_A": 4.01, "Voronoi_volume_A3": 13.1, "from_the_nearest_Ni_site_A": 0.11}, "emptiest_Ni_site_before_it_was_emptied": {"height_A": 2.35, "neighbours_A": {"Al": [2.43, 2.43, 2.47, 2.49, 2.49, 2.5, 2.5, 2.52], "Ni": [2.85, 2.85, 2.89, 2.89, 2.9, 2.9]}, "next_atom_beyond_those_A": 4.01, "Voronoi_volume_A3": 11.8}, "nearest_atom_to_that_site_now_A": 2.32, "Mo_to_that_A": 3.94, "over_the_lowest_form_eV": {"r²SCAN": 0.0}}, {"form": "B", "Mo": {"height_A": 0.03, "neighbours_A": {"Al": [2.51, 2.58, 2.59, 2.61, 2.63, 2.63, 2.64, 2.64], "Ni": [2.82, 2.82, 2.84, 2.85, 2.96, 2.98]}, "next_atom_beyond_those_A": 3.98, "Voronoi_volume_A3": 13.1, "from_the_nearest_Ni_site_A": 0.1}, "emptiest_Ni_site_before_it_was_emptied": {"height_A": 3.58, "neighbours_A": {"Al": [2.43, 2.46, 2.47, 2.47, 2.47, 2.49, 2.49, 2.5], "Ni": [2.82, 2.83, 2.85, 2.85, 2.9, 2.9]}, "next_atom_beyond_those_A": 4.03, "Voronoi_volume_A3": 11.6}, "nearest_atom_to_that_site_now_A": 2.34, "Mo_to_that_A": 4.09, "over_the_lowest_form_eV": {"r²SCAN": 0.05}}, {"form": "C", "Mo": {"height_A": 0.94, "neighbours_A": {"Al": [2.56, 2.56, 2.56, 2.59, 2.62, 2.62, 2.71, 3.11, 3.28], "Ni": [2.8, 2.8, 2.99, 2.99, 3.08]}, "next_atom_beyond_those_A": 3.9, "Voronoi_volume_A3": 14.7, "from_the_nearest_Ni_site_A": 0.32}, "emptiest_Ni_site_before_it_was_emptied": {"height_A": 1.26, "neighbours_A": {"Al": [2.45, 2.45, 2.45, 2.46, 2.51, 2.54, 2.54], "Ni": [2.52, 2.82, 2.85, 2.85, 2.88, 2.88]}, "next_atom_beyond_those_A": 3.54, "Voronoi_volume_A3": 12.0}, "nearest_atom_to_that_site_now_A": 2.2, "Mo_to_that_A": 2.2, "over_the_lowest_form_eV": {"r²SCAN": 0.26}}, {"form": "D", "Mo": {"height_A": 1.11, "neighbours_A": {"Ni": [2.46, 2.87, 2.87, 2.9, 2.9, 2.99], "Al": [2.56, 2.56, 2.58, 2.58, 2.58, 2.58, 2.62]}, "next_atom_beyond_those_A": 3.37, "Voronoi_volume_A3": 13.0, "from_the_nearest_Ni_site_A": 0.15}, "emptiest_Ni_site_before_it_was_emptied": {"height_A": 1.26, "neighbours_A": {"Al": [2.45, 2.45, 2.45, 2.46, 2.51, 2.54, 2.54], "Ni": [2.52, 2.82, 2.85, 2.85, 2.88, 2.88]}, "next_atom_beyond_those_A": 3.54, "Voronoi_volume_A3": 12.0}, "nearest_atom_to_that_site_now_A": 2.37, "Mo_to_that_A": 5.49, "over_the_lowest_form_eV": {"r²SCAN": 0.5}}, {"form": "E", "Mo": {"height_A": 0.03, "neighbours_A": {"Al": [2.51, 2.57, 2.57, 2.58, 2.58, 2.59, 2.62, 2.65], "Ni": [2.78, 2.82, 2.87, 2.94, 2.96]}, "next_atom_beyond_those_A": 3.98, "Voronoi_volume_A3": 13.2, "from_the_nearest_Ni_site_A": 0.1}, "emptiest_Ni_site_before_it_was_emptied": {"height_A": 1.26, "neighbours_A": {"Al": [2.45, 2.45, 2.45, 2.46, 2.51, 2.54, 2.54], "Ni": [2.52, 2.82, 2.85, 2.85, 2.88, 2.88]}, "next_atom_beyond_those_A": 3.54, "Voronoi_volume_A3": 12.0}, "nearest_atom_to_that_site_now_A": 2.33, "Mo_to_that_A": 2.92, "over_the_lowest_form_eV": {"r²SCAN": 0.54}}, {"form": "F", "Mo": {"height_A": 1.07, "neighbours_A": {"Ni": [2.45, 2.85, 2.91, 2.93, 3.02], "Al": [2.55, 2.57, 2.57, 2.59, 2.59, 2.6, 2.65]}, "next_atom_beyond_those_A": 3.26, "Voronoi_volume_A3": 13.6, "from_the_nearest_Ni_site_A": 0.2}, "emptiest_Ni_site_before_it_was_emptied": {"height_A": 0.0, "neighbours_A": {"Al": [2.48, 2.48, 2.52, 2.52, 2.55, 2.55, 2.55, 2.55], "Ni": [2.88, 2.88, 2.88, 2.88, 2.89, 2.89]}, "next_atom_beyond_those_A": 4.04, "Voronoi_volume_A3": 12.3}, "nearest_atom_to_that_site_now_A": 2.45, "Mo_to_that_A": 2.76, "over_the_lowest_form_eV": {"r²SCAN": 0.95}}, {"form": "G", "Mo": {"height_A": 1.15, "neighbours_A": {"Ni": [2.46, 2.54, 2.54, 2.56, 2.57, 2.57], "Al": [2.52, 2.52, 2.85, 2.85, 2.89, 2.9, 2.93]}, "next_atom_beyond_those_A": 3.33, "Voronoi_volume_A3": 12.6, "from_the_nearest_Ni_site_A": 2.43}, "antisites": ["Al on Ni, 5.6 Å from the empty site", "Mo on Al, 3.6 Å from the empty site"], "element_of_the_empty_site": "Ni", "emptiest_Ni_site_before_it_was_emptied": {"height_A": 1.26, "neighbours_A": {"Al": [2.45, 2.45, 2.45, 2.46, 2.51, 2.54, 2.54], "Ni": [2.52, 2.82, 2.85, 2.85, 2.88, 2.88]}, "next_atom_beyond_those_A": 3.54, "Voronoi_volume_A3": 12.0}, "nearest_atom_to_that_site_now_A": 2.39, "Mo_to_that_A": 3.5, "host_atoms_well_off_their_sites": 1, "over_the_lowest_form_eV": {"r²SCAN": 1.68}}, {"form": "H", "Mo": {"height_A": 1.16, "neighbours_A": {"Ni": [2.5, 2.52, 2.53, 2.53, 2.56, 2.56, 3.18], "Al": [2.54, 2.78, 2.78, 2.97, 2.97, 3.01]}, "next_atom_beyond_those_A": 3.57, "Voronoi_volume_A3": 13.9, "from_the_nearest_Ni_site_A": 2.26}, "antisites": ["Al on Ni, 5.6 Å from the empty site", "Mo on Al, 2.4 Å from the empty site"], "element_of_the_empty_site": "Ni", "emptiest_Ni_site_before_it_was_emptied": {"height_A": 1.26, "neighbours_A": {"Al": [2.45, 2.45, 2.45, 2.46, 2.51, 2.54, 2.54], "Ni": [2.52, 2.82, 2.85, 2.85, 2.88, 2.88]}, "next_atom_beyond_those_A": 3.54, "Voronoi_volume_A3": 12.0}, "nearest_atom_to_that_site_now_A": 0.26, "Mo_to_that_A": 3.63, "host_atoms_well_off_their_sites": 1, "over_the_lowest_form_eV": {"r²SCAN": 1.88}}], "main_hops": [{"hop": 1, "between_forms": ["E", "F"], "atoms_that_move_A": [["Mo", 2.8]], "Mo_at_the_top": {"height_A": 0.68, "neighbours_A": {"Al": [2.42, 2.44, 2.49, 2.62], "Ni": [2.52]}, "next_atom_beyond_those_A": 3.11, "Voronoi_volume_A3": 16.3}, "top_over_its_two_ends_eV": {"r²SCAN": [1.99, 1.58]}, "top_over_the_lowest_form_eV": {"r²SCAN": 2.53}}, {"hop": 2, "between_forms": ["H", "D"], "atoms_that_move_A": [["Al", 2.71], ["Al", 2.7], ["Mo", 2.25]], "Mo_at_the_top": {"height_A": 1.14, "neighbours_A": {"Ni": [2.51, 2.52, 2.52, 2.58, 2.99, 2.99], "Al": [2.54, 2.55, 2.69, 2.99, 3.0, 3.02]}, "next_atom_beyond_those_A": 3.54, "Voronoi_volume_A3": 14.8, "moment_muB": 0.59}, "top_over_its_two_ends_eV": {"r²SCAN": [0.78, 2.16]}, "top_over_the_lowest_form_eV": {"r²SCAN": 2.67}}, {"hop": 3, "between_forms": ["C", "F"], "atoms_that_move_A": [["Ni", 3.06]], "Ni_at_the_top": {"height_A": 0.68, "neighbours_A": {"Al": [2.2, 2.28, 2.47, 2.5], "Mo": [2.38]}, "next_atom_beyond_those_A": 2.96, "Voronoi_volume_A3": 15.1}, "top_over_its_two_ends_eV": {"r²SCAN": [2.56, 1.87]}, "top_over_the_lowest_form_eV": {"r²SCAN": 2.82}}, {"hop": 4, "between_forms": ["one that isn't listed", "one that isn't listed"], "atoms_that_move_A": [["Ni", 2.95]], "Ni_at_the_top": {"height_A": 1.02, "neighbours_A": {"Al": [2.22, 2.26, 2.29, 2.41]}, "next_atom_beyond_those_A": 2.89, "Voronoi_volume_A3": 15.4}, "top_over_the_lowest_form_eV": {"r²SCAN": 2.97}}, {"hop": 5, "between_forms": ["one that isn't listed", "one that isn't listed"], "atoms_that_move_A": [["Ni", 2.99]], "Ni_at_the_top": {"height_A": 1.53, "neighbours_A": {"Al": [2.2, 2.26, 2.26, 2.38]}, "next_atom_beyond_those_A": 3.0, "Voronoi_volume_A3": 15.3}, "top_over_the_lowest_form_eV": {"r²SCAN": 2.98}}, {"hop": 6, "between_forms": ["G", "H"], "atoms_that_move_A": [["Al", 3.6], ["Al", 2.56]], "Al_at_the_top": {"height_A": 0.76, "neighbours_A": {"Ni": [2.22, 2.39, 2.39, 2.66], "Mo": [2.51], "Al": [2.61, 2.65, 2.65]}, "next_atom_beyond_those_A": 2.92, "Voronoi_volume_A3": 13.5}, "top_over_its_two_ends_eV": {"r²SCAN": [1.43, 1.22]}, "top_over_the_lowest_form_eV": {"r²SCAN": 3.11}}], "lowest_route_along_[1-10]": {"hops_in_a_repeat": 6, "repeat_A": {"[1-10]": 4.05, "[11-1]": 0.0}, "highest_hop": 3, "migration_barrier_eV": {"r²SCAN": 2.82, "PBEsol": 2.69, "RPBE": 2.45}}, "lowest_route_along_[11-1]": {"highest_hop": 6, "migration_barrier_eV": {"r²SCAN": 3.11, "PBEsol": 2.92, "RPBE": 2.75}}}], "result": {"in the perfect crystal": {"migration_barrier_eV": {"r²SCAN": 2.76, "PBEsol": 2.61, "RPBE": 2.35}}, "along [1-10]": {"migration_barrier_eV": {"r²SCAN": 2.82, "PBEsol": 2.69, "RPBE": 2.45}}, "along [11-1]": {"migration_barrier_eV": {"r²SCAN": 3.11, "PBEsol": 2.92, "RPBE": 2.75}}, "segregation_energy_eV_negative_if_bound": {"r²SCAN": -0.35, "PBEsol": -0.37, "RPBE": -0.31}, "easiest_top_over_the_lowest_state_in_the_perfect_crystal_eV": {"r²SCAN": 2.47, "PBEsol": 2.32, "RPBE": 2.14}, "easiest_direction_less_the_perfect_crystal_eV": {"r²SCAN": 0.06, "PBEsol": 0.07, "RPBE": 0.1}, "agreement": "The methods agree on the sign. In r²SCAN, PBEsol and RPBE the migration barrier is higher along the boundary. They span 0.04 eV, or 40% of the largest.", "with_the_segregation_energy_counted": {"about": "That difference plus the segregation energy is the change in the activation energy of the flux that this defect carries, while it's dilute and in equilibrium with the perfect crystal. A strongly bound one soon fills its sites, and then gains less. Another defect may carry more.", "easiest_direction_less_the_perfect_crystal_eV": {"r²SCAN": -0.28, "PBEsol": -0.29, "RPBE": -0.21}, "agreement": "The methods agree on the sign. In r²SCAN, PBEsol and RPBE that flux has a lower activation energy along the boundary. They span 0.08 eV, or 28% of the largest."}, "log10_rates": {"about": "The common logarithm of (kT/h) exp(−E/kT), per second, with that migration barrier as E. The prefactor is assumed, and entropies and correlation are left out, so it may be off by a few powers of ten. It's for a defect that is already there.", "at_100_C": {"easiest direction": {"r²SCAN": -25.2, "PBEsol": -23.4, "RPBE": -20.2, "spread": 5.0}, "perfect crystal": {"r²SCAN": -24.4, "PBEsol": -22.4, "RPBE": -18.8, "spread": 5.6}}, "at_400_C": {"easiest direction": {"r²SCAN": -8.0, "PBEsol": -7.0, "RPBE": -5.2, "spread": 2.8}, "perfect crystal": {"r²SCAN": -7.5, "PBEsol": -6.4, "RPBE": -4.4, "spread": 3.1}}}}, "structures": {"of": "Mo in place of Ni, with one Ni vacancy, at the boundary, relaxed in r²SCAN", "cell_A": [[8.0999, 4.9602, 0.0], [-8.0999, 4.9602, 0.0], [0.0, 0.0, 25.9508]], "boundary_at_z_A": 12.98, "symbols": "Al Al Al Al Al Al Al Al Al Al Al Al Ni Ni Ni Ni Ni Ni Ni Ni Ni Ni Ni Ni Al Al Al Al Al Al Al Al Al Al Al Al Al Al Al Al Al Al Al Al Al Al Al Al Al Al Al Al Al Al Al Al Al Al Al Al Al Al Al Al Al Al Al Al Al Al Al Al Al Al Al Al Al Al Al Al Al Al Al Al Al Al Al Al Al Al Al Al Al Al Al Al Al Al Al Al Ni Ni Ni Ni Ni Ni Ni Ni Ni Ni Ni Ni Ni Ni Ni Ni Ni Ni Ni Ni Ni Ni Ni Ni Ni Ni Ni Ni Ni Ni Ni Ni Ni Ni Ni Ni Ni Ni Ni Ni Ni Ni Ni Ni Ni Ni Ni Ni Ni Ni Ni Ni Ni Ni Ni Ni Ni Ni Ni Ni Ni Ni Ni Ni Ni Ni Ni Ni Ni Ni Ni Ni Ni Ni Mo", "lowest_form_A": [[-1.01, 5.8, 0.0], [-3.04, 7.44, 1.31], [-3.04, 7.44, 24.64], [3.04, 0.83, 0.0], [1.01, 2.48, 1.31], [1.01, 2.48, 24.64], [3.04, 5.8, 0.0], [1.01, 7.44, 1.31], [1.01, 7.44, 24.64], [7.09, 5.8, 0.0], [5.06, 7.44, 1.31], [5.06, 7.44, 24.64], [-1.01, 8.28, 0.0], [-3.04, 9.89, 1.26], [-3.04, 9.89, 24.69], [3.04, 3.32, 0.0], [1.01, 4.93, 1.26], [1.01, 4.93, 24.69], [3.04, 8.28, 0.0], [1.01, 9.89, 1.26], [1.01, 9.89, 24.69], [7.09, 8.28, 0.0], [5.06, 9.89, 1.26], [5.06, 9.89, 24.69], [-1.01, 9.1, 2.38], [-3.04, 5.79, 3.56], [-1.01, 7.45, 4.72], [-3.04, 9.11, 5.91], [-1.0, 5.8, 7.04], [-3.04, 7.46, 8.23], [-1.0, 9.11, 9.41], [-3.04, 5.73, 10.49], [-0.97, 7.51, 11.65], [-3.04, 9.08, 12.96], [-0.98, 7.46, 14.29], [-3.04, 5.77, 15.45], [-1.0, 9.1, 16.54], [-3.04, 7.43, 17.72], [-1.01, 5.78, 18.9], [-3.04, 9.1, 20.04], [-1.01, 7.45, 21.23], [-3.04, 5.79, 22.4], [-1.01, 9.1, 23.57], [3.04, 4.14, 2.38], [1.01, 0.83, 3.56], [3.04, 2.49, 4.72], [1.01, 4.15, 5.91], [3.02, 0.84, 7.04], [1.01, 2.51, 8.24], [3.02, 4.15, 9.41], [1.01, 0.86, 10.58], [2.99, 2.56, 11.65], [1.0, 4.16, 12.97], [3.0, 2.5, 14.29], [1.01, 0.84, 15.36], [3.02, 4.14, 16.54], [1.0, 2.49, 17.7], [3.03, 0.82, 18.9], [1.01, 4.15, 20.05], [3.04, 2.49, 21.23], [1.01, 0.83, 22.39], [3.04, 4.14, 23.57], [3.04, 9.1, 2.38], [1.01, 5.79, 3.56], [3.04, 7.46, 4.72], [1.02, 9.12, 5.91], [3.04, 5.79, 7.05], [1.01, 7.47, 8.24], [3.07, 9.1, 9.4], [1.01, 5.82, 10.58], [3.12, 7.5, 11.62], [1.02, 9.12, 12.97], [3.05, 7.43, 14.26], [1.01, 5.8, 15.36], [3.04, 9.09, 16.55], [1.02, 7.45, 17.7], [3.04, 5.78, 18.89], [1.01, 9.11, 20.05], [3.04, 7.45, 21.23], [1.01, 5.79, 22.39], [3.04, 9.1, 23.57], [7.09, 9.1, 2.38], [5.06, 5.79, 3.56], [7.08, 7.45, 4.72], [5.06, 9.1, 5.88], [7.08, 5.79, 7.05], [5.06, 7.46, 8.28], [7.06, 9.1, 9.4], [5.06, 5.83, 10.56], [7.01, 7.5, 11.62], [5.06, 8.95, 12.94], [7.07, 7.43, 14.26], [5.06, 5.78, 15.37], [7.09, 9.09, 16.55], [5.06, 7.42, 17.72], [7.08, 5.78, 18.89], [5.06, 9.1, 20.06], [7.09, 7.45, 21.23], [5.06, 5.79, 22.39], [7.09, 9.1, 23.57], [-1.01, 6.61, 2.35], [-3.04, 8.28, 3.59], [-1.01, 4.98, 4.72], [-3.04, 6.63, 5.89], [-1.01, 8.27, 7.08], [-3.04, 9.93, 8.26], [-1.01, 6.61, 9.37], [-3.04, 8.29, 10.59], [-1.0, 5.03, 11.72], [-1.02, 4.98, 14.25], [-3.04, 8.27, 15.35], [-0.99, 6.61, 16.59], [-3.04, 9.89, 17.69], [-1.01, 8.26, 18.87], [-3.04, 6.63, 20.07], [-1.01, 4.97, 21.23], [-3.04, 8.28, 22.37], [-1.01, 6.6, 23.6], [3.04, 1.65, 2.35], [1.01, 3.33, 3.58], [3.04, 0.02, 4.72], [1.0, 1.68, 5.88], [3.04, 3.31, 7.08], [1.02, 4.99, 8.24], [3.04, 1.65, 9.37], [0.96, 3.36, 10.63], [3.03, 0.06, 11.71], [0.97, 1.66, 12.96], [3.05, 0.02, 14.25], [0.98, 3.34, 15.3], [3.02, 1.64, 16.59], [1.01, 4.96, 17.71], [3.03, 3.3, 18.87], [1.01, 1.68, 20.07], [3.04, 0.01, 21.23], [1.01, 3.32, 22.37], [3.04, 1.64, 23.6], [3.04, 6.61, 2.35], [1.01, 8.29, 3.58], [3.04, 4.98, 4.73], [1.02, 6.64, 5.87], [3.05, 8.27, 7.09], [1.01, 9.95, 8.24], [3.02, 6.6, 9.37], [1.07, 8.32, 10.63], [3.04, 5.07, 11.7], [1.05, 6.62, 12.96], [3.03, 5.01, 14.24], [1.04, 8.3, 15.3], [3.04, 6.6, 16.56], [1.01, 9.93, 17.72], [3.04, 8.26, 18.87], [1.02, 6.64, 20.07], [3.04, 4.97, 21.22], [1.01, 8.28, 22.37], [3.04, 6.6, 23.6], [7.09, 6.61, 2.35], [5.06, 8.29, 3.57], [7.09, 4.98, 4.73], [5.06, 6.64, 5.88], [7.08, 8.27, 7.1], [5.06, 9.94, 8.17], [7.11, 6.6, 9.37], [7.08, 5.07, 11.7], [5.06, 6.56, 12.97], [7.09, 5.01, 14.24], [5.06, 8.25, 15.37], [7.08, 6.6, 16.56], [5.06, 9.9, 17.75], [7.08, 8.26, 18.87], [5.06, 6.63, 20.08], [7.09, 4.97, 21.22], [5.06, 8.29, 22.38], [7.09, 6.6, 23.6], [-3.04, 6.49, 12.96]], "top_of_the_easiest_route_A": [[-1.01, 5.8, 0.0], [-3.04, 7.44, 1.31], [-3.04, 7.44, 24.64], [3.04, 0.83, 0.0], [1.01, 2.48, 1.31], [1.01, 2.48, 24.64], [3.04, 5.8, 0.0], [1.01, 7.44, 1.31], [1.01, 7.44, 24.64], [7.09, 5.8, 0.0], [5.06, 7.44, 1.31], [5.06, 7.44, 24.64], [-1.01, 8.28, 0.0], [-3.04, 9.89, 1.26], [-3.04, 9.89, 24.69], [3.04, 3.32, 0.0], [1.01, 4.93, 1.26], [1.01, 4.93, 24.69], [3.04, 8.28, 0.0], [1.01, 9.89, 1.26], [1.01, 9.89, 24.69], [7.09, 8.28, 0.0], [5.06, 9.89, 1.26], [5.06, 9.89, 24.69], [-1.01, 9.09, 2.38], [-3.04, 5.77, 3.56], [-1.01, 7.42, 4.72], [-3.03, 9.06, 5.9], [-1.01, 5.73, 7.06], [-3.03, 7.38, 8.24], [-1.0, 9.02, 9.39], [-3.03, 5.76, 10.62], [-1.02, 7.37, 11.68], [-3.02, 9.06, 12.99], [-0.83, 7.94, 14.29], [-3.14, 5.81, 15.55], [-1.0, 9.27, 16.55], [-3.04, 7.51, 17.74], [-1.01, 5.87, 18.88], [-3.04, 9.14, 20.05], [-1.01, 7.49, 21.22], [-3.04, 5.81, 22.4], [-1.01, 9.11, 23.57], [3.04, 4.13, 2.38], [1.02, 0.81, 3.56], [3.04, 2.46, 4.72], [1.02, 4.11, 5.91], [3.05, 0.78, 7.07], [1.03, 2.42, 8.24], [3.04, 4.1, 9.4], [1.0, 0.77, 10.56], [3.08, 2.45, 11.67], [1.2, 4.12, 13.01], [3.08, 2.5, 14.33], [0.99, 0.9, 15.38], [3.06, 4.18, 16.57], [0.98, 2.55, 17.74], [3.03, 0.87, 18.94], [1.0, 4.2, 20.04], [3.03, 2.51, 21.24], [1.0, 0.85, 22.4], [3.04, 4.14, 23.57], [3.04, 9.09, 2.38], [1.01, 5.77, 3.56], [3.04, 7.42, 4.72], [1.02, 9.06, 5.9], [3.04, 5.74, 7.07], [1.02, 7.38, 8.25], [3.05, 9.05, 9.4], [1.05, 5.74, 10.6], [3.03, 7.4, 11.68], [1.1, 9.14, 12.97], [3.03, 7.45, 14.31], [0.93, 5.83, 15.29], [3.03, 9.14, 16.62], [1.0, 7.5, 17.73], [3.03, 5.82, 18.9], [1.0, 9.15, 20.06], [3.03, 7.47, 21.25], [1.01, 5.81, 22.39], [3.04, 9.1, 23.58], [7.09, 9.09, 2.38], [5.06, 5.77, 3.56], [7.09, 7.42, 4.72], [5.07, 9.07, 5.91], [7.1, 5.72, 7.04], [5.07, 7.39, 8.24], [7.09, 9.0, 9.39], [5.09, 5.75, 10.58], [7.11, 7.19, 11.7], [4.84, 9.11, 13.01], [7.09, 7.86, 14.19], [5.07, 5.84, 15.36], [7.06, 9.23, 16.56], [5.06, 7.49, 17.74], [7.08, 5.87, 18.87], [5.06, 9.14, 20.08], [7.08, 7.49, 21.23], [5.06, 5.8, 22.4], [7.09, 9.11, 23.57], [-1.01, 6.6, 2.35], [-3.04, 8.27, 3.58], [-1.01, 4.94, 4.73], [-3.03, 6.59, 5.88], [-1.0, 8.19, 7.08], [-3.03, 9.86, 8.24], [-1.0, 6.51, 9.41], [-3.04, 8.27, 10.56], [-1.89, 6.11, 13.66], [-2.99, 8.28, 15.34], [-1.02, 6.77, 16.48], [-3.04, 9.98, 17.72], [-1.01, 8.35, 18.86], [-3.03, 6.67, 20.09], [-1.01, 5.02, 21.22], [-3.04, 8.3, 22.37], [-1.01, 6.62, 23.59], [3.04, 1.64, 2.35], [1.01, 3.31, 3.58], [3.04, -0.01, 4.74], [1.02, 1.63, 5.88], [3.04, 3.25, 7.09], [1.02, 4.9, 8.23], [3.05, 1.61, 9.42], [1.04, 3.23, 10.61], [2.99, 0.01, 11.65], [1.15, 1.65, 12.99], [3.0, 0.05, 14.33], [1.06, 3.37, 15.41], [2.97, 1.7, 16.62], [1.0, 5.04, 17.66], [3.02, 3.33, 18.89], [1.0, 1.72, 20.08], [3.03, 0.04, 21.25], [1.01, 3.35, 22.37], [3.04, 1.65, 23.6], [3.04, 6.6, 2.35], [1.02, 8.27, 3.58], [3.04, 4.95, 4.74], [1.02, 6.59, 5.88], [3.04, 8.22, 7.08], [1.02, 9.85, 8.22], [3.06, 6.57, 9.42], [1.02, 8.23, 10.61], [3.12, 4.95, 11.7], [1.05, 6.65, 12.97], [3.06, 5.0, 14.28], [1.1, 8.33, 15.43], [3.03, 6.63, 16.58], [1.01, 9.99, 17.74], [3.04, 8.29, 18.92], [1.01, 6.68, 20.07], [3.03, 5.0, 21.22], [1.01, 8.31, 22.38], [3.04, 6.61, 23.61], [7.09, 6.6, 2.35], [5.07, 8.27, 3.58], [7.09, 4.94, 4.72], [5.07, 6.59, 5.89], [7.09, 8.2, 7.08], [5.07, 9.86, 8.24], [7.1, 6.51, 9.36], [5.06, 8.22, 10.63], [7.09, 4.81, 11.71], [5.02, 6.62, 12.98], [7.09, 5.38, 14.11], [5.01, 8.31, 15.41], [7.07, 6.79, 16.45], [5.05, 9.96, 17.8], [7.07, 8.34, 18.88], [5.05, 6.66, 20.09], [7.08, 5.01, 21.21], [5.06, 8.3, 22.39], [7.08, 6.62, 23.6], [-0.99, 4.79, 11.9]]}, "notes_on_the_results": {"doubts": ["For Mo in place of Ni, with one Ni vacancy, at the boundary: in this narrow cell it can travel through its periodic image, by a closed row of displaced atoms or by leaving a part of itself behind, which is no lone defect's route. Such forms, and the hops whose proposed paths do so, were set aside. ", "For Mo in place of Ni, with one Ni vacancy, at the boundary: its route along [11-1] passes a form with an atom on another element's site, and such routes weren't sought systematically."]}, "run_times": ["search for forms and paths on the learned potential PET-MAD, 2 runs (175 atoms): 1,956 to 3,284 s each on 16 vCPUs (AMD EPYC, Intel Xeon).", "force constants on the learned potential PET-MAD, from which DFT's optimiser starts, 11 runs (175 atoms): 45 to 181 s each on 8 vCPUs (AMD EPYC, Intel Xeon).", "r²SCAN relaxations of forms, paths and saddles in the DFT code, 13 runs (175 atoms): 19 to 142 s each on one H100.", "search for forms and paths on the learned potential PET-MAD, 13 runs (127 to 175 atoms): 3 to 443 s each on 8 vCPUs (AMD EPYC, Intel Xeon).", "r²SCAN single point, with a search for lower electronic states, in the DFT code, 22 runs (127 to 432 atoms): 34 to 166 s each on one H100.", "PBEsol stresses of the perfect crystal, for its lattice, in the DFT code (2 atoms): 5 s on 16 vCPUs (AMD EPYC).", "PBEsol single point, with a search for lower electronic states, in the DFT code, 6 runs (127 to 175 atoms): 19 to 32 s each on one H100.", "RPBE stresses of the perfect crystal, for its lattice, in the DFT code (2 atoms): 7 s on 16 vCPUs (AMD EPYC).", "RPBE single point, with a search for lower electronic states, in the DFT code, 7 runs (127 to 175 atoms): 18 to 26 s each on one H100.", "r²SCAN single point, with a search for lower electronic states, in the DFT code, 2 runs (128 to 176 atoms): 32 to 45 s each on one H200.", "PBEsol single point, with a search for lower electronic states, in the DFT code, 2 runs (128 to 176 atoms): 20 to 24 s each on one H200.", "RPBE single point, with a search for lower electronic states, in the DFT code (176 atoms): 21 s on one H200.", "r²SCAN relaxations of forms, paths and saddles in the DFT code, 5 runs (127 atoms): 279 to 945 s each on 8 vCPUs (AMD EPYC, AMD EPYC 9755).", "r²SCAN relaxation (127 atoms): 299 s on 8 vCPUs (Intel Xeon).", "r²SCAN relaxation (431 atoms): 15 s on one H100."]}